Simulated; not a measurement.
{"formula": "Ag2GeF6", "space_group": "P2_1/c", "property": "spin–orbit splittings at the band edges", "method": {"name": "r²SCAN with spin–orbit coupling", "program": "dft", "known_error": "In our tests on 11 semiconductors with no atom heavier than tellurium, r²SCAN's split-off energies were typically 5% under the measured ones (in Carrier and Wei, arXiv:cond-mat/0403409), while its gaps are usually too narrow, and its spin splittings have had only one test against measurement (Sakano et al., arXiv:1205.3005)."}, "notes": ["The bands, and so the gap, were made self-consistent with spin–orbit coupling, with no atom moved.", "The crystal has an inversion, which with time reversal keeps every level twofold, so no band's spins are split.", "Coordinates of k are in the reciprocal axes of the conventional cell.", "The remaining notes are on the crystal's structure and ground state.", "The crystal lies 6 meV per atom above another structure of this formula, one from Alexandria in space group P2_1/c too but with its atoms arranged differently.", "r²SCAN puts Cu's and Ag's filled d levels too high, so such a compound's gap is typically 1 to 2 eV too narrow, and can close."], "structure": {"cell": {"a": 5.76, "b": 5.705, "c": 9.539, "beta": 125.2}, "sites": [["Ag", "4e", 0.2754, 0.0441, 0.761], ["Ge", "2a", 0, 0, 0], ["F", "4e", 0.1223, 0.0342, 0.2206], ["F", "4e", 0.2257, 0.7463, 0.0575], ["F", "4e", 0.2872, 0.1852, 0.0399]], "relaxed_in": "r²SCAN", "starting_structure": "a calculated one from the Alexandria database"}, "values": {"r²SCAN_gap_without_the_coupling_eV": 2.65, "r²SCAN_gap_with_the_coupling_eV": 2.54, "valence_top_at": "zone-boundary point k = (0.5, 0, 0)", "conduction_bottom_at": "Γ", "valence_spin_splitting_meV": 0, "valence_spin_splitting_coefficient_α_eV_Å": 0, "conduction_spin_splitting_meV": 0, "conduction_spin_splitting_coefficient_α_eV_Å": 0}, "ground_state": {"method": "r²SCAN", "program": "dft", "energy_above_hull_meV_per_atom": 6, "magnetic_order": "none"}, "notes_on_the_results": {"notes": ["Without the coupling, neither edge is a threefold level that lies clear of the other bands, so no split-off energy is given."]}, "run_times": {"this_property": ["r²SCAN+SOC single point with band energies (18 atoms, 36 k-points, with a search for the band edges over many further k-points): 17 s on 16 vCPUs (AMD EPYC)."]}}